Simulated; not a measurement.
{"formula": "Cs2ReO2S2", "space_group": "C2/c", "property": "Bader charges", "method": {"name": "r²SCAN+rVV10, with Bader's analysis of the density", "program": "our DFT code", "known_error": "In our tests on over 100 crystals, our DFT code's and VASP's mean charges of an element differed by 0.01 e in the median, and by about 0.3 e at most, in perchlorates, where our DFT code's match a calculation with all the electrons."}, "notes": ["A Bader charge is not an oxidation state: in a salt it's usually smaller, and in an alloy it also counts how the atoms share the space.", "Our own script averages the atoms' charges, and gives any maximum of the density on a bond between two like atoms of a non-metal or metalloid to those atoms.", "The values leave out spin–orbit coupling.", "The remaining notes are on the crystal's structure and ground state.", "r²SCAN+rVV10 can choose the wrong magnetic order, or give one to a crystal that really has none."], "caution": "The crystal's structure or ground state is in some doubt; see the notes after the results.", "values": {"mean_charges_e": {"Cs": 0.85, "Re": 2.04, "O": -1.03, "S": -0.85}, "mean_basin_volumes_Å3": {"Cs": 35.9, "Re": 14.8, "O": 17.2, "S": 34.2}}, "structure": {"cell": {"a": 11.636, "b": 7.65, "c": 9.421, "beta": 115.37}, "sites": [["Cs", "8f", 0.1925, 0.0558, 0.3369], ["Re", "4e", 0, 0.5663, 0.25], ["O", "8f", 0.1455, 0.4555, 0.3213], ["S", "8f", 0.0064, 0.2548, 0.9383]], "relaxed_in": "r²SCAN+rVV10", "starting_structure": "a calculated one, made by putting other elements into a structure from the Materials Project or the Crystallography Open Database and relaxing it with the learned potential PET-OMat"}, "ground_state": {"method": "r²SCAN+rVV10", "program": "our DFT code", "energy_above_hull_meV_per_atom": 47, "magnetic_order": "antiferromagnetic"}, "notes_on_the_results": {"notes": ["The remaining notes are on the crystal's structure and ground state.", "Where a spin is spread over several atoms, as here, the gap in r²SCAN+rVV10 was typically about half of HSE06's in our tests."]}, "run_times": {"this_property": ["Our DFT code, r²SCAN+rVV10 single point with Bader charges (28 atoms, 60 k-points, spin-polarised): 76 s on 16 vCPUs (Intel Xeon)."]}}